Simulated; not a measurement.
{"formula": "Na2LiMnH6", "space_group": "Fm-3m", "property": "magnetic ordering temperature, exchange couplings and magnons", "method": {"name": "r²SCAN fit to collinear orders' energies, with a classical Monte Carlo", "program": "The DFT code and UppASD 6.0.2", "known_error": "On insulators in our tests, it came within a quarter of the measured ordering temperature for 8 of 17, and was mostly too high."}, "notes": ["The couplings are from the energies of collinear orders, with the relaxed crystal held. 12 runs were made, in cells of up to 40 atoms. The k-meshes have 48 to 108 points. The order's distortion, which is averaged out of the structure, is left out of these runs too. It lowers the calculated order, so the model can understate that order's stability and its ordering temperature.", "The Curie–Weiss temperature is much rougher than an ordering temperature, and can have the wrong sign where couplings compete.", "With the same couplings, quantum spins S would have mean-field and Curie–Weiss temperatures (S + 1)/S times as large as these classical ones.", "For Cr, Mn, Fe and Ni, r²SCAN's couplings are about 1.2 to 2.2 times too strong (judging by Alaei et al., arXiv:2504.15764). Classical spins order too low, which partly hides that in the temperature.", "The remaining notes are on the crystal's structure and ground state.", "r²SCAN can choose the wrong magnetic order, or give one to a crystal that really has none."], "caution": "Some of these results are doubtful; see the notes after them.", "structure": {"cell": {"a": 7.186}, "sites": [["Na", "8c", 0.25, 0.25, 0.25], ["Li", "4a", 0, 0, 0], ["Mn", "4b", 0.5, 0.5, 0.5], ["H", "24e", 0.2704, 0, 0]], "relaxed_in": "r²SCAN", "starting_structure": "a calculated one from the Alexandria database"}, "values": {"neel_temperature_K": null}, "ground_state": {"method": "r²SCAN", "program": "dft", "energy_above_hull_meV_per_atom": 5, "magnetic_order": "antiferromagnetic"}, "notes_on_the_results": {"notes": ["Those differ slightly, which adds to the error of any difference between the runs, and can by itself fail a check.", "The fit is too poor for any of the figures below to be given as a value. Such a misfit comes from couplings of more than two spins, from orbitals that are filled differently in different orders, or from longer couplings than could be fitted.", "They are fitted to E = −Σ J e·e over pairs of unit vectors, so a positive J favours parallel spins. There are 3 couplings, out to 8.8 Å, which take in those of longer bonds. Of the couplings, 2 are too small to tell from none, and taken as none. The fit misses the energies by 95 meV per spin, where those energies span 300 meV per spin. The spins are Mn 2.0 μB, by the orders' net moments.", "The chief couplings in meV, each with the first atom's number of such neighbours: Mn–Mn +31.1 (6 at 7.19 Å).", "All of one atom's couplings add up to: Mn +187 meV.", "In the model this order is stable against every small turn, so no spiral, canting or other order lies lower.", "In a classical Monte Carlo (UppASD) it orders at 529 K, against 723 K in mean field. The Curie–Weiss temperature is +723 K for these classical spins.", "Magnons, by UppASD's linear spin-wave theory without anisotropy: their band is 374 meV wide, and a softer mode lies below the long waves, so no speed is given for them.", "The remaining notes are on the crystal's structure and ground state.", "In its magnetic order, a distortion strains the crystal by up to 1.2% and shifts atoms by up to 0.02 Å, which is averaged out in the structure that is given.", "Without a U, the gap in r²SCAN of a compound with moments on an open d shell can be several times too narrow."]}, "run_times": {"this_property": ["r²SCAN single point, 2 runs (20 atoms, spin-polarised): 11 s (96 k-points) and 13 s (108 k-points) on 4 vCPUs (Intel Xeon).", "r²SCAN single point, 6 runs (40 atoms, spin-polarised): from 9 s (64 k-points) to 21 s (75 k-points) on 16 vCPUs (Intel Xeon), summing to 89 s.", "r²SCAN single point, 2 runs (20 atoms, spin-polarised): 19 s (108 k-points) and 32 s (96 k-points) on 4 vCPUs (Intel Xeon).", "r²SCAN single point, 2 runs (40 atoms, spin-polarised): 15 s (75 k-points) and 23 s (64 k-points) on 16 vCPUs (Intel Xeon).", "UppASD, classical Heisenberg Monte Carlo temperature scan with the model's ground state and spin waves (2 spins and 6 couplings per cell, supercells of some thousands of spins): 19 s on 16 vCPUs (AMD EPYC).", "Together these used 44 vCPU-minutes."]}}